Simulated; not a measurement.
{"material": "monolayer Bi₂Se₃ on Zn(0001)", "family": "contacts to monolayer semiconductors", "design": {"channel": "Bi2Se3", "contact": "Zn", "face": null}, "system": "monolayer Bi₂Se₃ on Zn(0001)", "channel": "Bi₂Se₃", "contact": "Zn", "contact_structure": "hcp", "contact_face": "(0001)", "method": "One unstrained sheet on a slab of the contact, relaxed in r²SCAN+rVV10 by our DFT code, with 0.1 eV of Gaussian smearing, from a structure that the learned potential PET-MAD had chosen and relaxed. The Fermi level and the electrostatic potential are from r²SCAN+rVV10 single points in our DFT code. The work of separation is from r²SCAN+rVV10 single points on the whole and its two parts, in our DFT code. The free sheet's HSE06 band edges, from our DFT code, with spin–orbit shifts from HSE06 runs with and without the coupling in our DFT code, are placed by the electrostatic potential at the sheet's innermost atoms. The values are the cells' weighted mean. The check against measurements used spin–orbit shifts from r²SCAN+rVV10 in VASP, and wasn't repeated with the shifts that are used here.", "check_against_measurements": {"summary": "Against published spectra of 18 monolayers on clean conductors (such as those of Bruix et al.), hole barriers were 0.20 eV off (root mean square, and 0.64 at worst), and the change from one channel to another 0.13 eV off, while three monolayer transistors' electron barriers (Xing et al. and Liu et al.) were 0.16 to 0.63 eV under the calculated ones. The change from one contact to another is much less sure: in those spectra it was 0.23 eV off, no better than predicting no change (0.20), and in devices, mostly of thicker flakes that were calculated as one sheet, it was 0.34 eV off against 0.42, a gain that rests on one laboratory's series, with only 5 of 14 large calculated changes measured at half their size or more. One more measured contact gave no result, as its relaxation didn't settle. A later comparison, with one spectrum each of MoSSe, WSSe, PtTe₂, phosphorene, arsenene and PbI₂ (such as that of Sakano et al.), was worse: their hole barriers were 0.38 eV off (0.73 for phosphorene), and a change of channel 0.41 eV, against 0.73 for predicting none. Beyond those, only the dichalcogenides of Mo and W, PtSe₂, InSe and GaSe were compared. The other properties, the metallic compounds and most of the other contacts weren't.", "properties": {"electron barrier": {"bar": "missed, with an error of 0.23 eV in a change of contact in spectra, against 0.20 for predicting no change, though it met the bar in devices and, over all the spectra, for a change of channel", "least_change_taken_as_resolved": "0.45 eV"}, "hole barrier": {"bar": "missed, with an error of 0.23 eV in a change of contact in spectra, against 0.20 for predicting no change, though it met the bar in devices and, over all the spectra, for a change of channel", "least_change_taken_as_resolved": "0.45 eV"}}, "failed": {"a barrier's change between two contacts, against spectra": "an error in a change of 0.23 eV, against a bar of 0.40 and 0.20 for predicting no change, though it beat that against devices"}}, "limits": "This is an ideal, clean and static contact to an undoped sheet, unlike a metal that is evaporated straight onto one. The free sheet's edges are moved rigidly, which leaves out the contact's screening of the gap and the mixing of their states. Barriers read from transistors can be far lower. Only pure Fe, Co and Ni have spin, and no charge density wave is looked for, though a contact's free top layer can relax into one. The sheet can shift one thin slab's work function by up to about 0.3 eV.", "caution": "Some of these results are doubtful; see the notes after them.", "definitions": "The electron barrier is the sheet's conduction edge less the Fermi level, and the hole barrier the Fermi level less its valence edge. The spacing is between the two facing planes of atoms. The work of separation parts the two without letting either relax.", "free_sheet": {"structure": "quintuple layer", "lattice_A": [4.129, 4.129], "ionisation_energy_eV": 6.283, "electron_affinity_eV": 5.511}, "values": {"electron_barrier_eV": -0.84, "hole_barrier_eV": 1.612, "work_function_of_slab_underside_eV": 4.465, "vacuum_level_change_on_adding_sheet_eV": 0.241, "rigid_work_of_separation_J_per_m2": 0.433, "spacing_between_outer_planes_A": 2.973}, "cells": [{"contact_thickness": "4 planes", "contact_strains": [0.0351, 0.0351], "area_A2": 44.3, "weight": 0.5, "values": {"electron_barrier_eV": -0.834, "hole_barrier_eV": 1.605, "work_function_of_slab_underside_eV": 4.486, "vacuum_level_change_on_adding_sheet_eV": 0.223, "rigid_work_of_separation_J_per_m2": 0.43, "spacing_between_outer_planes_A": 2.971}, "largest_force_eV_per_A": 0.018, "structure_from_learned_potential": {"cell_A": [[0.0, 7.152, 0.0], [-6.194, -3.576, 0.0], [0.0, 0.0, 30.939]], "symbols": ["Bi", "Bi", "Se", "Se", "Se", "Bi", "Bi", "Se", "Se", "Se", "Bi", "Bi", "Se", "Se", "Se", "Zn", "Zn", "Zn", "Zn", "Zn", "Zn", "Zn", "Zn", "Zn", "Zn", "Zn", "Zn", "Zn", "Zn", "Zn", "Zn", "Zn", "Zn", "Zn", "Zn", "Zn", "Zn", "Zn", "Zn", "Zn", "Zn", "Zn", "Zn"], "positions_A": [[-6.602, 3.548, 22.389], [-4.512, 4.752, 18.512], [-6.596, 5.932, 20.407], [-6.575, 3.554, 16.941], [-4.528, 4.742, 23.939], [-2.466, 3.551, 22.382], [-0.394, 4.722, 18.513], [-2.456, 5.938, 20.416], [-2.469, 3.549, 16.903], [-0.402, 4.74, 23.937], [-4.531, 7.118, 22.382], [-2.486, 8.335, 18.499], [-4.528, 9.506, 20.396], [-4.533, 7.129, 16.901], [-2.464, 8.314, 23.937], [-0.003, 0.01, 14.273], [-0.877, 2.545, 13.908], [-2.652, 0.511, 13.897], [-4.43, -1.554, 13.938], [-1.764, 5.13, 13.922], [-3.558, 3.06, 14.028], [-5.322, 1.042, 13.979], [-1.475, -0.511, 11.614], [-2.36, 2.044, 11.614], [-4.13, 0.0, 11.614], [-5.899, -2.044, 11.614], [-3.245, 4.598, 11.614], [-5.014, 2.554, 11.614], [-0.59, 4.087, 11.614], [0.0, 0.0, 9.329], [-0.885, 2.554, 9.329], [-2.655, 0.511, 9.329], [-4.424, -1.533, 9.329], [-1.77, 5.109, 9.329], [-3.54, 3.065, 9.329], [-5.309, 1.022, 9.329], [-1.475, -0.511, 7.0], [-2.36, 2.044, 7.0], [-4.13, 0.0, 7.0], [-5.899, -2.044, 7.0], [-3.245, 4.598, 7.0], [-5.014, 2.554, 7.0], [-0.59, 4.087, 7.0]]}, "structure_after_dft": {"cell_A": [[0.0, 7.152, 0.0], [-6.194, -3.576, 0.0], [0.0, 0.0, 30.939]], "symbols": ["Bi", "Bi", "Se", "Se", "Se", "Bi", "Bi", "Se", "Se", "Se", "Bi", "Bi", "Se", "Se", "Se", "Zn", "Zn", "Zn", "Zn", "Zn", "Zn", "Zn", "Zn", "Zn", "Zn", "Zn", "Zn", "Zn", "Zn", "Zn", "Zn", "Zn", "Zn", "Zn", "Zn", "Zn", "Zn", "Zn", "Zn", "Zn", "Zn", "Zn", "Zn"], "positions_A": [[-6.595, 3.551, 22.352], [-4.525, 4.743, 18.48], [-6.596, 5.939, 20.395], [-6.574, 3.552, 16.879], [-4.528, 4.743, 23.899], [-2.461, 3.554, 22.346], [-0.394, 4.737, 18.476], [-2.463, 5.937, 20.403], [-2.476, 3.546, 16.878], [-0.399, 4.744, 23.898], [-4.525, 7.123, 22.346], [-2.47, 8.324, 18.467], [-4.524, 9.505, 20.386], [-4.536, 7.131, 16.877], [-2.46, 8.318, 23.898], [0.002, 0.003, 14.025], [-0.878, 2.553, 13.877], [-2.656, 0.516, 13.855], [-4.418, -1.544, 13.879], [-1.768, 5.117, 13.876], [-3.544, 3.058, 13.933], [-5.316, 1.022, 13.908], [-1.475, -0.511, 11.614], [-2.36, 2.044, 11.614], [-4.13, 0.0, 11.614], [-5.899, -2.044, 11.614], [-3.245, 4.598, 11.614], [-5.014, 2.554, 11.614], [-0.59, 4.087, 11.614], [0.0, 0.0, 9.38], [-0.885, 2.554, 9.38], [-2.655, 0.511, 9.38], [-4.424, -1.533, 9.38], [-1.77, 5.109, 9.38], [-3.54, 3.065, 9.38], [-5.309, 1.022, 9.38], [-1.475, -0.511, 7.1], [-2.36, 2.044, 7.1], [-4.13, 0.0, 7.1], [-5.899, -2.044, 7.1], [-3.245, 4.598, 7.1], [-5.014, 2.554, 7.1], [-0.59, 4.087, 7.1]]}}, {"contact_thickness": "5 planes", "contact_strains": [0.0351, 0.0351], "area_A2": 44.3, "weight": 0.5, "values": {"electron_barrier_eV": -0.846, "hole_barrier_eV": 1.618, "work_function_of_slab_underside_eV": 4.443, "vacuum_level_change_on_adding_sheet_eV": 0.258, "rigid_work_of_separation_J_per_m2": 0.436, "spacing_between_outer_planes_A": 2.976}, "largest_force_eV_per_A": 0.013, "structure_from_learned_potential": {"cell_A": [[0.0, 7.152, 0.0], [-6.194, -3.576, 0.0], [0.0, 0.0, 33.179]], "symbols": ["Bi", "Bi", "Se", "Se", "Se", "Bi", "Bi", "Se", "Se", "Se", "Bi", "Bi", "Se", "Se", "Se", "Zn", "Zn", "Zn", "Zn", "Zn", "Zn", "Zn", "Zn", "Zn", "Zn", "Zn", "Zn", "Zn", "Zn", "Zn", "Zn", "Zn", "Zn", "Zn", "Zn", "Zn", "Zn", "Zn", "Zn", "Zn", "Zn", "Zn", "Zn", "Zn", "Zn", "Zn", "Zn", "Zn", "Zn", "Zn"], "positions_A": [[-6.6, 3.549, 24.629], [-4.508, 4.754, 20.751], [-6.593, 5.934, 22.648], [-6.571, 3.555, 19.18], [-4.526, 4.743, 26.179], [-2.463, 3.552, 24.622], [-0.391, 4.722, 20.751], [-2.454, 5.939, 22.656], [-2.467, 3.55, 19.144], [-0.4, 4.742, 26.176], [-4.528, 7.118, 24.621], [-2.485, 8.336, 20.739], [-4.525, 9.507, 22.636], [-4.53, 7.13, 19.143], [-2.46, 8.315, 26.176], [-0.008, 0.009, 16.525], [-0.879, 2.544, 16.126], [-2.654, 0.511, 16.117], [-4.434, -1.556, 16.158], [-1.765, 5.131, 16.142], [-3.561, 3.061, 16.256], [-5.324, 1.043, 16.201], [-1.475, -0.511, 13.836], [-2.36, 2.044, 13.836], [-4.13, 0.0, 13.836], [-5.899, -2.044, 13.836], [-3.245, 4.598, 13.836], [-5.014, 2.554, 13.836], [-0.59, 4.087, 13.836], [0.0, 0.0, 11.57], [-0.885, 2.554, 11.57], [-2.655, 0.511, 11.57], [-4.424, -1.533, 11.57], [-1.77, 5.109, 11.57], [-3.54, 3.065, 11.57], [-5.309, 1.022, 11.57], [-1.475, -0.511, 9.32], [-2.36, 2.044, 9.32], [-4.13, 0.0, 9.32], [-5.899, -2.044, 9.32], [-3.245, 4.598, 9.32], [-5.014, 2.554, 9.32], [-0.59, 4.087, 9.32], [0.0, 0.0, 7.0], [-0.885, 2.554, 7.0], [-2.655, 0.511, 7.0], [-4.424, -1.533, 7.0], [-1.77, 5.109, 7.0], [-3.54, 3.065, 7.0], [-5.309, 1.022, 7.0]]}, "structure_after_dft": {"cell_A": [[0.0, 7.152, 0.0], [-6.194, -3.576, 0.0], [0.0, 0.0, 33.179]], "symbols": ["Bi", "Bi", "Se", "Se", "Se", "Bi", "Bi", "Se", "Se", "Se", "Bi", "Bi", "Se", "Se", "Se", "Zn", "Zn", "Zn", "Zn", "Zn", "Zn", "Zn", "Zn", "Zn", "Zn", "Zn", "Zn", "Zn", "Zn", "Zn", "Zn", "Zn", "Zn", "Zn", "Zn", "Zn", "Zn", "Zn", "Zn", "Zn", "Zn", "Zn", "Zn", "Zn", "Zn", "Zn", "Zn", "Zn", "Zn", "Zn"], "positions_A": [[-6.59, 3.553, 24.578], [-4.518, 4.746, 20.703], [-6.591, 5.94, 22.621], [-6.569, 3.553, 19.104], [-4.523, 4.745, 26.126], [-2.456, 3.556, 24.571], [-0.389, 4.736, 20.699], [-2.458, 5.939, 22.63], [-2.471, 3.548, 19.098], [-0.394, 4.746, 26.125], [-4.52, 7.125, 24.571], [-2.468, 8.327, 20.691], [-4.52, 9.507, 22.612], [-4.531, 7.132, 19.097], [-2.455, 8.32, 26.125], [-0.001, 0.004, 16.281], [-0.878, 2.552, 16.082], [-2.656, 0.514, 16.065], [-4.42, -1.545, 16.089], [-1.77, 5.118, 16.084], [-3.547, 3.057, 16.144], [-5.317, 1.025, 16.119], [-1.475, -0.511, 13.811], [-2.36, 2.044, 13.811], [-4.13, 0.0, 13.811], [-5.899, -2.044, 13.811], [-3.245, 4.598, 13.811], [-5.014, 2.554, 13.811], [-0.59, 4.087, 13.811], [0.0, 0.0, 11.602], [-0.885, 2.554, 11.602], [-2.655, 0.511, 11.602], [-4.424, -1.533, 11.602], [-1.77, 5.109, 11.602], [-3.54, 3.065, 11.602], [-5.309, 1.022, 11.602], [-1.475, -0.511, 9.399], [-2.36, 2.044, 9.399], [-4.13, 0.0, 9.399], [-5.899, -2.044, 9.399], [-3.245, 4.598, 9.399], [-5.014, 2.554, 9.399], [-0.59, 4.087, 9.399], [0.0, 0.0, 7.108], [-0.885, 2.554, 7.108], [-2.655, 0.511, 7.108], [-4.424, -1.533, 7.108], [-1.77, 5.109, 7.108], [-3.54, 3.065, 7.108], [-5.309, 1.022, 7.108]]}}], "notes_on_the_results": {"notes": ["in the slab's own method the sheet's conduction edge lies at −0.33 eV from the Fermi level, so with 0.1 eV of smearing electrons enter that band and hold the Fermi level there; the electron barrier uses HSE06's edge with its spin–orbit shift, which lies at −0.51 eV from that one", "a negative electron barrier means that there is none, and its size is overstated, by up to 0.51 eV, since in the slab's own method, which has no spin–orbit coupling, that band begins to fill so much later"]}, "run_times": ["starting structure from the learned potential PET-MAD, 2 runs (43 to 50 atoms): 25 to 58 s each on 16 vCPUs (AMD EPYC, Intel Xeon).", "r²SCAN+rVV10 relaxation in our DFT code, 2 runs (43 to 50 atoms): 116 to 200 s each on 16 vCPUs (AMD EPYC).", "r²SCAN+rVV10 single point in our DFT code, 2 runs (43 to 50 atoms): 175 to 308 s each on 16 vCPUs (AMD EPYC, Intel Xeon).", "r²SCAN+rVV10 single points on the whole and its two parts in our DFT code, 2 runs (43 to 50 atoms): 95 to 162 s each on 16 vCPUs (AMD EPYC, Intel Xeon).", "HSE06 run on the free sheet of Bi₂Se₃ for its spin–orbit shifts, without the coupling, started from r²SCAN, in our DFT code (5 atoms): 58 s on 16 vCPUs (Intel Xeon).", "HSE06 run on the free sheet of Bi₂Se₃ for its spin–orbit shifts, with the coupling, started from r²SCAN, in our DFT code (5 atoms): 725 s on 16 vCPUs (Intel Xeon)."]}